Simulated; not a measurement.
{"formula": "GdVO3", "space_group": "Pnma", "property": "refractive index and optical absorption", "method": {"name": "r²SCAN+U by independent particles, moved to HSE06's gap, without excitons, local fields, phonons or spin–orbit coupling", "program": "dft", "known_error": "We have no test on magnets, and in our tests on 54 other crystals with direct gaps over 1.2 eV, it missed the refractive index measured below the gap by 3% on average."}, "notes": ["HSE06 can hold up moments and open a false gap in a compound that is really a metal, as many with one d electron or a mixed valence are.", "The onsets share the error of HSE06's gap. In our tests on 44 magnetic insulators of 3d metals, HSE06 missed the measured gap, mostly an edge of absorption, by 0.7 eV on average, and was usually too wide.", "Coordinates of k are in the reciprocal axes of the conventional cell.", "The remaining notes are on the crystal's structure and ground state.", "In our tests on oxides, the gap in r²SCAN with a U missed measured ones by 0.5 eV on average, and was about as often too wide as too narrow.", "r²SCAN+U can choose the wrong magnetic order, or give one to a crystal that really has none."], "caution": "Some of these results are doubtful; see the notes after them.", "structure": {"cell": {"a": 5.702, "b": 7.59, "c": 5.33}, "sites": [["Gd", "4c", 0.0676, 0.25, 0.4821], ["V", "4a", 0, 0, 0], ["O", "4c", 0.4625, 0.25, 0.6054], ["O", "8d", 0.1918, 0.5531, 0.6988]], "relaxed_in": "r²SCAN+U (U = 1 eV on V)", "starting_structure": "a calculated one from the Materials Project"}, "values": {"refractive_index_at_long_wavelengths": 2.22, "electronic_permittivity": 4.92, "refractive_index_at_589_nm": 2.35, "refractive_index_at_589_nm_by_polarisation": {"along a": 2.36, "along b": 2.27, "along c": 2.4}, "birefringence_at_long_wavelengths": 0.063, "birefringence_at_589_nm": 0.128, "abbe_number": null, "onset_of_direct_absorption_at_1_per_μm_eV": 2.36, "onset_above_band_gap_eV": 0.03, "onset_of_direct_absorption_at_10_per_μm_eV": 3.03, "direct_absorption_at_589_nm_per_μm": 0, "efficiency_of_an_ideal_solar_cell_0.5_μm_thick_by_direct_absorption_percent": 14.1}, "ground_state": {"method": "r²SCAN+U", "program": "dft", "energy_above_hull_meV_per_atom": 0, "magnetic_order": "ferrimagnetic"}, "notes_on_the_results": {"notes": ["Every transition is moved up by 1.42 eV, which makes the least direct gap 2.35 eV, as in HSE06. The band gap in HSE06 is 2.33 eV, and without phonons nothing is absorbed between the two.", "The transition across r²SCAN+U's least direct gap, at a point near k = (0.21, 0, 0), is weak: its Kane energy 2|p|²/m is 0.02 eV, as a mean over polarisations (0.00 along a, 0.00 along b and 0.07 along c). No transition at that point up to 3.0 eV higher has a mean Kane energy of 1 eV.", "Some polarisation reaches 1 per μm at 2.35 eV, and at 2.66 eV all of them do, a spread of 0.30 eV. By axis, it is first reached at 2.36 eV along a, 2.66 eV along b and 2.35 eV along c.", "Up to 9 eV, the mean ε₂, smoothed, has peaks of 3.3 at 3.2 eV and 1.5 at 4.5 eV.", "The mean index rises by 0.1375 from 656 to 486 nm, for an Abbe number of 9.8, which doesn't count, since the crystal absorbs at or near those wavelengths.", "Sunlight (AM1.5G) offers 8.5 mA/cm² above the band gap of 2.33 eV, of which a film 500 nm thick on a mirror, with no reflection at its front, absorbs 7.6. With only the radiative loss of a perfect absorber with that gap, a film's efficiency would be 14.1%. That is as uncertain as the absorption near the edge.", "The shift exceeds the gap that it corrects, so the strength of the absorption near the edge is uncertain. Where that absorption is strong, the index is uncertain too, even at long wavelengths. In a magnet one shift for all transitions is crude, and those within an ion's own shell, which colour many such crystals, are missing. r²SCAN+U misplaces the f levels of Gd, so the transitions from or to them are unreliable."]}, "run_times": {"this_property": ["HSE06 single point with band energies (20 atoms, 36 k-points, bands at 5 k-points, spin-polarised): 11 min on 16 vCPUs (Intel Xeon).", "r²SCAN+U single point with independent-particle optics, 2 runs (20 atoms, 180 k-points, spin-polarised): 91 s (1 k-point for the optics, 94 empty bands) and 13 min (122 empty bands) on 16 vCPUs.", "Together these used 6.8 vCPU-hours."]}}